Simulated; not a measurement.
{"formula": "Gd5O4(SeO3)2Br3", "space_group": "C2/m", "property": "refractive index and optical absorption", "method": {"name": "r²SCAN by independent particles, moved to HSE06's gap, without excitons, local fields, phonons or spin–orbit coupling", "program": "dft", "known_error": "We have no test on magnets, and in our tests on 54 other crystals with direct gaps over 1.2 eV, it missed the refractive index measured below the gap by 3% on average."}, "notes": ["In a magnet one shift for all transitions is crude, and those within an ion's own shell, which colour many such crystals, are missing. r²SCAN misplaces the f levels of Gd, so the transitions from or to them are unreliable.", "The remaining notes are on the crystal's structure and ground state.", "The gap in r²SCAN is typically 20 to 30% too narrow, by our tests.", "r²SCAN can choose the wrong magnetic order, or give one to a crystal that really has none."], "caution": "The crystal's structure or ground state is in some doubt; see the notes after the results.", "values": {"refractive_index_at_long_wavelengths": 1.97, "electronic_permittivity": 3.9, "refractive_index_at_589_nm": 2.01, "refractive_index_at_589_nm_by_polarisation": {"at 30° from c": 1.96, "along b": 2.02, "at 28° from a": 2.06}, "birefringence_at_long_wavelengths": 0.091, "birefringence_at_589_nm": 0.097, "abbe_number": 36, "onset_of_direct_absorption_at_1_per_μm_eV": 5.15, "onset_above_band_gap_eV": 0.15, "onset_of_direct_absorption_at_10_per_μm_eV": 5.35, "direct_absorption_at_589_nm_per_μm": 0, "efficiency_of_an_ideal_solar_cell_0.5_μm_thick_by_direct_absorption_percent": 0.0}, "structure": {"cell": {"a": 12.444, "b": 5.506, "c": 10.126, "beta": 91.77}, "sites": [["Gd", "2a", 0, 0, 0], ["Gd", "4i", 0.2912, 0, 0.1014], ["Gd", "4i", 0.3925, 0, 0.7696], ["Se", "4i", 0.0835, 0, 0.6958], ["Br", "2d", 0, 0.5, 0.5], ["Br", "4i", 0.1796, 0, 0.3623], ["O", "4i", 0.2136, 0, 0.7403], ["O", "8j", 0.0466, 0.2363, 0.7998], ["O", "8j", 0.1463, 0.2533, 0.0579]], "relaxed_in": "r²SCAN", "starting_structure": "a calculated one from the Open Quantum Materials Database"}, "ground_state": {"method": "r²SCAN", "program": "dft", "energy_above_hull_meV_per_atom": 0, "magnetic_order": "antiferromagnetic", "kind_of_order_is_decided_in_this_method": false}, "notes_on_the_results": {"notes": ["Every transition is moved up by 1.09 eV, which makes the least direct gap 5.05 eV, as in HSE06. The band gap in HSE06 is 5.01 eV, and without phonons nothing is absorbed between the two.", "The transition across r²SCAN's least direct gap is weak: its Kane energy 2|p|²/m is 0.01 eV, as a mean over polarisations. The first transition at that point whose mean Kane energy is 1 eV or more lies 1.37 eV higher.", "Some polarisation reaches 1 per μm at 5.14 eV, and at 5.29 eV all of them do, a spread of 0.15 eV. The first polarisation lies along b and the last at 27° from c, 90° apart.", "Up to 12 eV, the mean ε₂, smoothed, has a peak of 5.4 at 9.1 eV.", "The onsets share the error of HSE06's gap. In our tests on crystals other than halides to which it gave 4 to 6 eV, HSE06 missed 14 measured band gaps by 0.4 eV on average, nearly always too narrow, and 28 edges of absorption by as much, either way.", "The remaining notes are on the crystal's structure and ground state.", "The magnetic order is undecided, since the lowest states are too close to rank with confidence."]}, "run_times": {"this_property": ["HSE06 single point with band energies (40 atoms, 12 k-points, bands at 5 k-points, spin-polarised): 2.0 min on 32 vCPUs (AMD EPYC).", "r²SCAN single point with independent-particle optics, 2 runs (40 atoms, 60 k-points, spin-polarised): 2.3 min (1 k-point for the optics, 196 empty bands) and 68 min (258 empty bands) on 16 vCPUs (AMD EPYC).", "Together these used 20 vCPU-hours."]}}